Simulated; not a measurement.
{"formula": "KNaCuBr3", "space_group": "P2_1/m", "property": "orbital make-up of the electronic states", "method": {"name": "r²SCAN+rVV10, with Löwdin's projections of the states", "program": "our DFT code", "known_error": "In our tests on 61 crystals, our DFT code and VASP agreed within 0.05 eV on a centre and 1 point on a share nine times in ten, but another choice of orbitals often changes a share by 10 to 60% of itself, and typically moves a centre by 0.1 eV, or by 0.3 for an early metal's d and 0.7 for a metal's p."}, "notes": ["Our DFT code projects the states on free atoms' orbitals, made orthogonal by Löwdin's method, and our own script averages over energy, so counts and shares are approximate.", "A shell's centre is the mean energy of the middle 80% of its filled states, over all its element's atoms, and its marks are the means around their 10% and 90% points. Its count includes its share of the bonds, so a formally empty shell has one too.", "Energies are from the valence-band top, and states are counted down to −12 eV, or −17 for K 3p and Br 4p. A shell may have gaps between its marks, so its centre is a mean and needn't be a level. Weight in a distant band can pull a mark far out, and the centre too.", "The shares of the highest filled and the lowest empty state are means over any states that are degenerate with them. Those within 0.3 eV can differ, since a flatter band nearby can outweigh that state.", "These states are calculated without spin–orbit coupling, which would split Br 4p.", "The remaining notes are on the crystal's structure and ground state.", "r²SCAN binds monovalent Cu in halides too weakly against divalent Cu and the metal, by 0.3 to 0.5 eV for each Cu atom in our tests against measurement. So it makes the real CuCl, CuBr and CuI unstable, and halides with less Cu too stable.", "r²SCAN+rVV10 puts Cu's and Ag's filled d levels too high, so such a compound's gap is typically 1 to 2 eV too narrow, and can close."], "caution": "Some of these results are doubtful; see the notes after them.", "values": {"filled_shells": {"K 3p": {"electrons_per_atom": 6.0, "centre_eV": -13.31, "lower_mark_eV": -13.5, "upper_mark_eV": -13.2}, "Cu 3d": {"electrons_per_atom": 9.9, "centre_eV": -0.98, "lower_mark_eV": -3.0, "upper_mark_eV": -0.2}, "Br 4p": {"electrons_per_atom": 5.7, "centre_eV": -2.8, "lower_mark_eV": -4.4, "upper_mark_eV": -1.3}}, "shares_within_0.3_eV_of_the_valence_band_top_percent": {"Cu 3d": 75, "Br 4p": 23, "the rest": 2}, "shares_within_0.3_eV_of_the_conduction_band_bottom_percent": {"Br 4p": 19, "Cu 3d": 1, "the rest": 79}, "shares_of_the_highest_filled_state_percent": {"Cu 3d": 70, "Br 4p": 29}, "shares_of_the_lowest_empty_state_percent": {"Br 4p": 15, "Cu 3d": 1, "the rest": 83}}, "structure": {"cell": {"a": 8.984, "b": 4.104, "c": 9.295, "beta": 104.58}, "sites": [["K", "2e", 0.1924, 0.25, 0.2259], ["Na", "2e", 0.656, 0.25, 0.1402], ["Cu", "2e", 0.0659, 0.25, 0.5789], ["Br", "2e", 0.1033, 0.25, 0.8503], ["Br", "2e", 0.5536, 0.25, 0.8206], ["Br", "2e", 0.7875, 0.25, 0.4739]], "relaxed_in": "r²SCAN+rVV10", "starting_structure": "a calculated one from the Alexandria database"}, "ground_state": {"method": "r²SCAN+rVV10", "program": "our DFT code", "energy_above_hull_meV_per_atom": 28, "magnetic_order": "none"}, "notes_on_the_results": {"notes": ["The highest energy at which K 3p holds most of the states is −13.13 eV, and the next band begins 7.80 eV above that.", "The rest of the states lies in shells that aren't named, such as most elements' outer s, or in no orbital, as between the atoms. At the conduction-band bottom it is so large that the named shells are a poor description. Most metals' empty p shells aren't projected on, so their neighbours' counts and shares take in part of that weight."]}, "run_times": {"this_property": ["Our DFT code, r²SCAN+rVV10 single point with density of states (12 atoms, 54 k-points, 686-point k-mesh for the density of states): 35 s on 16 vCPUs (Intel Xeon)."]}}